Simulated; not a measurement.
{"formula": "C36H28N2NiO2", "space_group": "P-1", "property": "Bader charges", "method": {"name": "r²SCAN+rVV10, with Bader's analysis of the density", "program": "our DFT code", "known_error": "In our tests on over 100 crystals, our DFT code's and VASP's mean charges of an element differed by 0.01 e in the median, and by about 0.3 e at most, in perchlorates, where our DFT code's match a calculation with all the electrons."}, "notes": ["Sites are numbered by element in the order of the structure's list, and are given only where an element's atoms differ by 0.05 e or more.", "A Bader charge is not an oxidation state: in a salt it's usually smaller, and in an alloy it also counts how the atoms share the space.", "Our own script averages the atoms' charges, and gives any maximum of the density on a bond between two like atoms of a non-metal or metalloid to those atoms."], "caution": "The crystal's structure or ground state is in some doubt; see the notes after the results.", "structure": {"cell": {"a": 7.202, "b": 9.353, "c": 10.409, "alpha": 102.29, "beta": 95.08, "gamma": 106.05}, "sites": [["N", "2i", 0.1386, 0.9413, 0.8645], ["H", "2i", 0.031, 0.3436, 0.1184], ["H", "2i", 0.0568, 0.6209, 0.5741], ["H", "2i", 0.1226, 0.4487, 0.8651], ["H", "2i", 0.2371, 0.3662, 0.3239], ["H", "2i", 0.2619, 0.6729, 0.4073], ["H", "2i", 0.2565, 0.9647, 0.6968], ["H", "2i", 0.3345, 0.7803, 0.2125], ["H", "2i", 0.3261, 0.231, 0.1456], ["H", "2i", 0.3763, 0.1037, 0.5868], ["H", "2i", 0.3484, 0.4945, 0.1096], ["H", "2i", 0.4483, 0.2236, 0.4038], ["H", "2i", 0.4199, 0.3696, 0.8751], ["H", "2i", 0.4802, 0.0277, 0.1346], ["H", "2i", 0.505, 0.4197, 0.7325], ["Ni", "1a", 0, 0, 0], ["C", "2i", -0.0058, 0.2527, 0.5687], ["C", "2i", 0.0396, 0.3205, 0.4623], ["C", "2i", 0.0685, 0.1065, 0.7274], ["C", "2i", 0.0908, 0.8714, 0.2093], ["C", "2i", 0.1155, 0.1719, 0.6165], ["C", "2i", 0.1227, 0.6791, 0.8727], ["C", "2i", 0.1633, 1.004, 0.7637], ["C", "2i", 0.1708, 0.7346, 0.3692], ["C", "2i", 0.2122, 0.7935, 0.2625], ["C", "2i", 0.2024, 0.3124, 0.4048], ["C", "2i", 0.2102, 0.5634, 0.8643], ["C", "2i", 0.2318, 0.8258, 0.8678], ["C", "2i", 0.2788, 0.1629, 0.5534], ["C", "2i", 0.3216, 0.232, 0.4505], ["C", "2i", 0.4086, 0.5916, 0.8539], ["C", "2i", 0.4308, 0.857, 0.8622], ["C", "2i", 0.4824, 0.2591, 0.1435], ["C", "2i", 0.4986, 0.5348, 0.1621], ["O", "2i", 0.1376, 0.9205, 0.1059]], "relaxed_in": "r²SCAN+rVV10", "starting_structure": "a measured one from the Crystallography Open Database"}, "values": {"mean_charges_e": {"N": -1.27, "H": 0.05, "Ni": 1.04, "C": 0.07, "O": -1.17}, "charges_of_unlike_sites_e": {"H1": 0.04, "H2": 0.06, "H3": 0.05, "H4": 0.04, "H5": 0.05, "H6": 0.07, "H7": 0.06, "H8": 0.04, "H9": 0.03, "H10": 0.01, "H11": 0.05, "H12": 0.02, "H13": 0.08, "H14": 0.03, "C1": -0.01, "C2": -0.05, "C3": 0.0, "C4": 0.73, "C5": -0.01, "C6": -0.02, "C7": 0.61, "C8": -0.05, "C9": -0.04, "C10": -0.03, "C11": -0.04, "C12": 0.35, "C13": -0.04, "C14": -0.04, "C15": -0.01, "C16": -0.04, "C17": -0.05, "C18": -0.02}, "mean_basin_volumes_Å3": {"N": 12.3, "H": 6.8, "Ni": 12.9, "C": 10.6, "O": 13.5}}, "ground_state": {"method": "r²SCAN+rVV10", "program": "our DFT code", "energy_above_hull_meV_per_atom": 166, "magnetic_order": "none"}, "notes_on_the_results": {"notes": ["The basins leave out 2% of the cell, where the density is under 0.001 electrons per bohr³.", "The remaining notes are on the crystal's structure and ground state.", "Its volume ends 7% smaller and its cell's b ends 6% shorter than in the measured structure from which it began. The calculation leaves out thermal and zero-point expansion.", "In our tests on crystals of molecules, so narrow a gap in r²SCAN+rVV10 was typically 40 to 50% narrower than HSE06's."]}, "run_times": {"this_property": ["Our DFT code, r²SCAN+rVV10 single point with Bader charges (69 atoms, 60 k-points): 56 s on 16 vCPUs (Intel Xeon)."]}}